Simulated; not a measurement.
{"formula": "Nb10Ge6C", "space_group": "P-31m", "property": "Bader charges", "method": {"name": "r²SCAN, with Bader's analysis of the density", "program": "our DFT code", "known_error": "In our tests on over 100 crystals, our DFT code's and VASP's mean charges of an element differed by 0.01 e in the median, and by about 0.3 e at most, in perchlorates, where our DFT code's match a calculation with all the electrons."}, "notes": ["Sites are numbered by element in the order of the structure's list, and are given only where an element's atoms differ by 0.05 e or more.", "A Bader charge is not an oxidation state: in a salt it's usually smaller, and in an alloy it also counts how the atoms share the space.", "Our own script averages the atoms' charges, and gives any maximum of the density on a bond between two like atoms of a non-metal or metalloid to those atoms.", "Electrons between the atoms, as in an electride, count as an atom's unless the density has a maximum there."], "structure": {"cell": {"a": 7.679, "c": 5.307}, "sites": [["Nb", "2c", "1/3", "2/3", 0], ["Nb", "2d", "1/3", "2/3", 0.5], ["Nb", "6k", 0.2385, 0, 0.2422], ["Ge", "6k", 0.3982, 0, 0.7438], ["C", "1a", 0, 0, 0]], "relaxed_in": "r²SCAN", "starting_structure": "a calculated one from the Materials Project"}, "values": {"mean_charges_e": {"Nb": 0.93, "Ge": -1.24, "C": -1.82}, "charges_of_unlike_sites_e": {"Nb1": 0.81, "Nb2": 0.75, "Nb3": 1.03}, "mean_basin_volumes_Å3": {"Nb": 14.8, "Ge": 18.5, "C": 11.6}}, "ground_state": {"method": "r²SCAN", "program": "our DFT code", "energy_above_hull_meV_per_atom": 0, "magnetic_order": "none"}, "run_times": {"this_property": ["Our DFT code, r²SCAN single point with Bader charges (17 atoms, 490 k-points): 18 s on 16 vCPUs (AMD EPYC)."]}}